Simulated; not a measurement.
{"series": "Ions by the loss of NH2 from Si(NH2)(NMe2)ₙ, in the gas", "what_changes": "the number of NMe2 ligands, n", "about": "These values are gathered from the members' own records, and the series may have further members that aren't given here. A pair of members is compared in the methods that have both. The methods disagree on it if two put it in opposite orders, each by more than any stated margin, and it's otherwise too close to tell if one is within that margin. Signs are counted likewise. A percentage is null where the mean size is within the margin. Agreement between methods doesn't show that they're right.", "quantities": [{"quantity": "the threshold at 0 K of dissociative attachment, with the electron on what is lost, in eV", "methods_and_checks": ["A threshold is the least energy that an electron has to bring for the parts at rest, with no barrier or resonance calculated, and a negative one means that the step gives out energy. Single points in PySCF, in a triple-zeta basis with diffuse functions (quadruple zeta for CCSD(T)), on ωB97X-D3(BJ) structures, with a shared spin–orbit shift and, unless the value is vertical, zero-point energy. A member may never have been made. Each ion has the lowest form that any start reached. Other isomers weren't searched for, and may lie lower. Thresholds of attachment aren't checked against measurements."], "members": [{"member": "e⁻ + Si(NH2) → Si + NH2⁻", "ωB97M-V": 3.76, "PBE0-D3(BJ)": 3.8, "r²SCAN-D4": 3.76, "B2GP-PLYP-D3(BJ)": 3.69, "CCSD(T)": 3.62}, {"member": "e⁻ + Si(NH2)(NMe2) → Si(NMe2) + NH2⁻", "ωB97M-V": 3.61, "PBE0-D3(BJ)": 3.52, "r²SCAN-D4": 3.44, "B2GP-PLYP-D3(BJ)": 3.5, "CCSD(T)": 3.46}, {"member": "e⁻ + Si(NH2)(NMe2)2 → Si(NMe2)2 + NH2⁻", "ωB97M-V": 1.73, "PBE0-D3(BJ)": 2.04, "r²SCAN-D4": 2.06, "B2GP-PLYP-D3(BJ)": 1.85, "CCSD(T)": 1.73}, {"member": "e⁻ + Si(NH2)(NMe2)3 → Si(NMe2)3 + NH2⁻", "ωB97M-V": 4.16, "PBE0-D3(BJ)": 3.99, "r²SCAN-D4": 3.86, "B2GP-PLYP-D3(BJ)": 4.04}], "agreement": {"margin": 0.05, "all methods": {"on_each_member's_sign": {"agree": 4, "disagree": 0}, "on_each_pair's_order": {"agree": 6, "disagree": 0}}, "PBE0-D3(BJ) against ωB97M-V": {"on_each_member's_sign": {"agree": 4, "disagree": 0}, "on_each_pair's_order": {"agree": 6, "disagree": 0}, "mean_difference": 0.0225, "mean_absolute_difference_as_percent_of_the_mean_size": 4.6, "mean_absolute_difference_in_changes_between_members_as_percent_of_their_mean_size": 21.1}, "r²SCAN-D4 against ωB97M-V": {"on_each_member's_sign": {"agree": 4, "disagree": 0}, "on_each_pair's_order": {"agree": 6, "disagree": 0}, "mean_difference": -0.035, "mean_absolute_difference_as_percent_of_the_mean_size": 6.0, "mean_absolute_difference_in_changes_between_members_as_percent_of_their_mean_size": 27.7}, "B2GP-PLYP-D3(BJ) against ωB97M-V": {"on_each_member's_sign": {"agree": 4, "disagree": 0}, "on_each_pair's_order": {"agree": 6, "disagree": 0}, "mean_difference": -0.045, "mean_absolute_difference_as_percent_of_the_mean_size": 3.2, "mean_absolute_difference_in_changes_between_members_as_percent_of_their_mean_size": 10.2}, "CCSD(T) against ωB97M-V": {"on_each_member's_sign": {"agree": 3, "disagree": 0}, "on_each_pair's_order": {"agree": 3, "disagree": 0}, "mean_difference": -0.0967, "mean_absolute_difference_as_percent_of_the_mean_size": 3.2, "mean_absolute_difference_in_changes_between_members_as_percent_of_their_mean_size": 7.4}}}, {"quantity": "the threshold at 0 K of dissociative ionisation, in eV", "methods_and_checks": ["A threshold is the least energy that an electron has to bring for the parts at rest, with no barrier or resonance calculated, and a negative one means that the step gives out energy. Single points in PySCF, in a triple-zeta basis with diffuse functions (quadruple zeta for CCSD(T)), on ωB97X-D3(BJ) structures, with a shared spin–orbit shift and, unless the value is vertical, zero-point energy. A member may never have been made. Each ion has the lowest form that any start reached. Other isomers weren't searched for, and may lie lower. The check that follows covers only the members that are marked as within it. On 16 measured thresholds of dissociative ionisation (of halomethanes, three hydrides and three carbonyls), ωB97M-V is off by a mean of 0.25 eV (2.1%), which passes the limit of 3% that was set beforehand, as do its trends."], "members": [{"member": "e⁻ + Si(NH2) → Si⁺ + NH2 + 2 e⁻", "ωB97M-V": 12.33, "PBE0-D3(BJ)": 12.53, "r²SCAN-D4": 12.59, "B2GP-PLYP-D3(BJ)": 12.34, "CCSD(T)": 12.45}, {"member": "e⁻ + Si(NH2)(NMe2) → Si(NMe2)⁺ + NH2 + 2 e⁻", "ωB97M-V": 10.51, "PBE0-D3(BJ)": 10.6, "r²SCAN-D4": 10.56, "B2GP-PLYP-D3(BJ)": 10.49, "CCSD(T)": 10.59}, {"member": "e⁻ + Si(NH2)(NMe2)2 → Si(NMe2)2⁺ + NH2 + 2 e⁻", "ωB97M-V": 9.95, "PBE0-D3(BJ)": 9.92, "r²SCAN-D4": 9.82, "B2GP-PLYP-D3(BJ)": 9.87, "CCSD(T)": 9.98}, {"member": "e⁻ + Si(NH2)(NMe2)3 → Si(NMe2)3⁺ + NH2 + 2 e⁻", "ωB97M-V": 9.61, "PBE0-D3(BJ)": 9.52, "r²SCAN-D4": 9.41, "B2GP-PLYP-D3(BJ)": 9.48}], "agreement": {"margin": 0.05, "all methods": {"on_each_member's_sign": {"agree": 4, "disagree": 0}, "on_each_pair's_order": {"agree": 6, "disagree": 0}}, "PBE0-D3(BJ) against ωB97M-V": {"on_each_member's_sign": {"agree": 4, "disagree": 0}, "on_each_pair's_order": {"agree": 6, "disagree": 0}, "mean_difference": 0.0425, "mean_absolute_difference_as_percent_of_the_mean_size": 1.0, "mean_absolute_difference_in_changes_between_members_as_percent_of_their_mean_size": 11.4}, "r²SCAN-D4 against ωB97M-V": {"on_each_member's_sign": {"agree": 4, "disagree": 0}, "on_each_pair's_order": {"agree": 6, "disagree": 0}, "mean_difference": -0.005, "mean_absolute_difference_as_percent_of_the_mean_size": 1.5, "mean_absolute_difference_in_changes_between_members_as_percent_of_their_mean_size": 17.9}, "B2GP-PLYP-D3(BJ) against ωB97M-V": {"on_each_member's_sign": {"agree": 4, "disagree": 0}, "on_each_pair's_order": {"agree": 6, "disagree": 0}, "mean_difference": -0.055, "mean_absolute_difference_as_percent_of_the_mean_size": 0.6, "mean_absolute_difference_in_changes_between_members_as_percent_of_their_mean_size": 5.5}, "CCSD(T) against ωB97M-V": {"on_each_member's_sign": {"agree": 3, "disagree": 0}, "on_each_pair's_order": {"agree": 3, "disagree": 0}, "mean_difference": 0.0767, "mean_absolute_difference_as_percent_of_the_mean_size": 0.7, "mean_absolute_difference_in_changes_between_members_as_percent_of_their_mean_size": 3.8}}}, {"quantity": "the threshold at 0 K of dissociative attachment, with the electron on what remains, in eV", "methods_and_checks": ["A threshold is the least energy that an electron has to bring for the parts at rest, with no barrier or resonance calculated, and a negative one means that the step gives out energy. Single points in PySCF, in a triple-zeta basis with diffuse functions (quadruple zeta for CCSD(T)), on ωB97X-D3(BJ) structures, with a shared spin–orbit shift and, unless the value is vertical, zero-point energy. A member may never have been made. Each ion has the lowest form that any start reached. Other isomers weren't searched for, and may lie lower. Thresholds of attachment aren't checked against measurements."], "members": [{"member": "e⁻ + Si(NH2) → Si⁻ + NH2", "ωB97M-V": 3.15, "PBE0-D3(BJ)": 2.9, "r²SCAN-D4": 2.77, "B2GP-PLYP-D3(BJ)": 3.09, "CCSD(T)": 2.94}, {"member": "e⁻ + Si(NH2)(NMe2) → Si(NMe2)⁻ + NH2", "note": "The singlet of Si(NMe2)⁻ lies too close to its triplet to be sure of its spin.", "ωB97M-V": 4.22, "PBE0-D3(BJ)": 3.83, "r²SCAN-D4": 3.68, "B2GP-PLYP-D3(BJ)": 4.07, "CCSD(T)": 4.05}, {"member": "e⁻ + Si(NH2)(NMe2)3 → Si(NMe2)3⁻ + NH2", "ωB97M-V": 3.7, "PBE0-D3(BJ)": 3.64, "r²SCAN-D4": 3.52, "B2GP-PLYP-D3(BJ)": 3.75}], "agreement": {"margin": 0.05, "all methods": {"on_each_member's_sign": {"agree": 3, "disagree": 0}, "on_each_pair's_order": {"agree": 3, "disagree": 0}}, "PBE0-D3(BJ) against ωB97M-V": {"on_each_member's_sign": {"agree": 3, "disagree": 0}, "on_each_pair's_order": {"agree": 3, "disagree": 0}, "mean_difference": -0.233, "mean_absolute_difference_as_percent_of_the_mean_size": 6.3, "mean_absolute_difference_in_changes_between_members_as_percent_of_their_mean_size": 30.8}, "r²SCAN-D4 against ωB97M-V": {"on_each_member's_sign": {"agree": 3, "disagree": 0}, "on_each_pair's_order": {"agree": 3, "disagree": 0}, "mean_difference": -0.367, "mean_absolute_difference_as_percent_of_the_mean_size": 9.9, "mean_absolute_difference_in_changes_between_members_as_percent_of_their_mean_size": 33.6}, "B2GP-PLYP-D3(BJ) against ωB97M-V": {"on_each_member's_sign": {"agree": 3, "disagree": 0}, "on_each_pair's_order": {"agree": 3, "disagree": 0}, "mean_difference": -0.0533, "mean_absolute_difference_as_percent_of_the_mean_size": 2.3, "mean_absolute_difference_in_changes_between_members_as_percent_of_their_mean_size": 18.7}, "CCSD(T) against ωB97M-V": {"on_each_member's_sign": {"agree": 2, "disagree": 0}, "on_each_pair's_order": {"agree": 1, "disagree": 0}, "mean_difference": -0.19, "mean_absolute_difference_as_percent_of_the_mean_size": 5.2, "mean_absolute_difference_in_changes_between_members_as_percent_of_their_mean_size": 3.7}}}]}